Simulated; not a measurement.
{"formula": "HgZnSe2", "space_group": "Cm", "property": "Seebeck coefficient against doping and temperature", "of": {"carriers": "electrons"}, "method": {"name": "Boltzmann equation at a constant relaxation time, on HSE06's bands with spin–orbit coupling, as our own script fitted them to its levels and r²SCAN's", "program": "The DFT code and BoltzTraP2 26.3.1", "known_error": "In our tests on 16 doped crystals with gaps under 1 eV in r²SCAN, it missed 66 measured coefficients by 20 μV/K in the median, and nine in ten by under 70."}, "notes": ["BoltzTraP2 interpolated the bands from 286 k-points that symmetry leaves distinct, and misses further points near the edges by about 1 meV.", "Each mass is that of one parabolic band with as many electrons and the same conductivity or Seebeck coefficient.", "The values without an axis are for grains of all orientations side by side. In so low a symmetry the axes are the conductivity's principal ones, which are found anew at each doping and temperature.", "While one sign of carrier conducts, the coefficient depends on how the relaxation time changes with energy, and not on its length. The second set of values has scattering in proportion to the density of states, which in doped crystals missed measurements by more, nearly always falling short, and sometimes had the wrong sign.", "The highest power factor is sought among the dopings of 10¹⁷ to 10²¹ per cm³ that give the coefficient the carriers' own sign, and leave the Fermi level within 0.5 eV of the gap.", "Doping only moves the Fermi level in the static crystal's bands, which is crude at 10²¹ per cm³. Phonon drag and polarons are left out, and whether the crystal can be so doped or so heated isn't calculated."], "caution": "Some of these results are doubtful; see the notes after them.", "values": {"net_doping_per_cm3": [1e+18, 1e+19, 1e+20, 1e+21], "seebeck_coefficient_microvolt_per_K": {"300 K": [-179, -57, null, null], "600 K": [-268, -109, null, null], "900 K": [-325, -153, null, null]}, "seebeck_coefficient_with_scattering_by_density_of_states_microvolt_per_K": {"300 K": [-129, -24, null, null], "600 K": [-207, -56, null, null], "900 K": [-258, -89, null, null]}, "seebeck_coefficient_by_axis_microvolt_per_K": {"best conducting": {"300 K": [-179, -56, null, null], "600 K": [-267, -108, null, null], "900 K": [-323, -153, null, null]}, "second": {"300 K": [-179, -57, null, null], "600 K": [-268, -109, null, null], "900 K": [-325, -151, null, null]}, "third": {"300 K": [-179, -57, null, null], "600 K": [-269, -110, null, null], "900 K": [-326, -153, null, null]}}, "conductivity_over_relaxation_time_1e18_per_ohm_m_s": {"300 K": [0.32, 2.6, null, null], "600 K": [0.29, 2.5, null, null], "900 K": [0.26, 2.3, null, null]}, "conductivity_over_relaxation_time_by_axis_1e18_per_ohm_m_s": {"best conducting": {"300 K": [0.33, 2.7, null, null], "600 K": [0.3, 2.5, null, null], "900 K": [0.27, 2.4, null, null]}, "second": {"300 K": [0.33, 2.7, null, null], "600 K": [0.29, 2.5, null, null], "900 K": [0.27, 2.4, null, null]}, "third": {"300 K": [0.3, 2.4, null, null], "600 K": [0.27, 2.3, null, null], "900 K": [0.24, 2.2, null, null]}}, "undoped_seebeck_coefficient_microvolt_per_K": {"600 K": -533, "900 K": -358}, "undoped_seebeck_coefficient_with_scattering_by_density_of_states_microvolt_per_K": {"600 K": -704, "900 K": -464}, "undoped_seebeck_coefficient_by_axis_microvolt_per_K": {"best conducting": {"600 K": -409, "900 K": -289}, "second": {"600 K": -613, "900 K": -403}, "third": {"600 K": -602, "900 K": -394}}, "undoped_conductivity_over_relaxation_time_1e18_per_ohm_m_s": {"600 K": 0.00084, "900 K": 0.025}, "undoped_conductivity_over_relaxation_time_by_axis_1e18_per_ohm_m_s": {"best conducting": {"600 K": 0.00094, "900 K": 0.027}, "second": {"600 K": 0.00081, "900 K": 0.024}, "third": {"600 K": 0.00076, "900 K": 0.023}}, "undoped_carriers_of_each_sign_per_cm3": {"600 K": 2500000000000000.0, "900 K": 8.2e+16}, "fermi_level_above_the_conduction_band_bottom_eV": {"300 K": [0.03, 0.18, null, null], "600 K": [-0.02, 0.16, null, null], "900 K": [-0.09, 0.14, null, null]}, "conductivity_mass_in_electron_masses": {"300 K": [0.088, 0.11, null, null], "600 K": [0.098, 0.11, null, null], "900 K": [0.11, 0.12, null, null]}, "seebeck_mass_in_electron_masses": {"300 K": [0.08, 0.09, null, null], "600 K": [0.085, 0.093, null, null], "900 K": [0.09, 0.097, null, null]}, "highest_power_factor_over_relaxation_time_1e10_W_per_m_K2_s": {"300 K": 1.1, "600 K": 3.0, "900 K": 5.4}, "doping_at_that_power_factor_per_cm3": {"300 K": 2e+18, "600 K": 7e+18, "900 K": 1e+19}, "seebeck_coefficient_at_that_power_factor_microvolt_per_K": {"300 K": -134, "600 K": -132, "900 K": -132}, "gap_of_these_bands_eV": 0.84}, "structure": {"cell": {"a": 13.765, "b": 4.132, "c": 7.256, "beta": 99.46}, "sites": [["Hg", "2a", 0, 0, 0], ["Hg", "2a", 0.2434, 0, 0.7274], ["Zn", "2a", 0.4919, 0, 0.4795], ["Zn", "2a", 0.7481, 0, 0.2386], ["Se", "2a", 0.1958, 0, 0.0671], ["Se", "2a", 0.4384, 0, 0.7828], ["Se", "2a", 0.6714, 0, 0.5196], ["Se", "2a", 0.9282, 0, 0.3168]], "relaxed_in": "r²SCAN+rVV10", "starting_structure": "a calculated one from the Alexandria database"}, "ground_state": {"method": "r²SCAN+rVV10", "program": "dft", "energy_above_hull_meV_per_atom": 23, "magnetic_order": "none"}, "notes_on_the_results": {"notes": ["The bands are r²SCAN's, corrected by a fit to HSE06's own levels at 38 k-points. Near the edges the fit misses a point that is left out of it by about 6 meV, on average.", "The bands have a gap of 0.84 eV, against a gap of 0.33 eV in r²SCAN with spin–orbit coupling. HSE06 was made self-consistent on a thin k-mesh, which can widen a narrow gap by about 0.05 eV.", "Within 0.3 eV of their bottom, the conduction bands have minima at Γ (one valley).", "The undoped values hang on the gap, and the coefficient above all on the assumption that electrons and holes have the same relaxation time. At 600 and 900 K they hold only for a perfect crystal, since a real one's defects can outnumber so few carriers. At 300 K the gap is too wide for the sums to give them.", "A null Seebeck coefficient at one doping is where the Fermi level would lie over 0.5 eV beyond the gap, which wasn't calculated.", "The remaining notes are on the crystal's structure and ground state.", "Another structure of this formula, one from Alexandria in space group I-42d, lies 6 meV per atom below the crystal.", "In r²SCAN+rVV10, a gap as narrow as this crystal's is often half the real one, or less."]}, "run_times": {"this_property": ["r²SCAN single point, 2 runs (8 atoms): 9 s (48 k-points) and 33 s (200 k-points) on 4 vCPUs (AMD EPYC).", "r²SCAN single point with band energies (8 atoms, 120 k-points, bands at 193 k-points): 20 s on 16 vCPUs (AMD EPYC).", "r²SCAN single point with band energies, 3 runs (8 atoms, 120 k-points): from 18 s (bands at 1 k-point) to 26 s (bands at 16 k-points) on 4 vCPUs (AMD EPYC), summing to 63 s.", "r²SCAN+SOC single point with band energies, 7 runs (8 atoms, 96 k-points): from 18 s (bands at 8 k-points) to 36 s (bands at 93 k-points) on 16 vCPUs (AMD EPYC), summing to 3.3 min.", "Gaussian-process model of a hybrid's correction to the bands, 3 runs: 2 s each on 4 vCPUs (AMD EPYC), summing to 6 s.", "HSE06+SOC single point with band energies, 2 runs (8 atoms, 16 k-points, light settings): 2.7 min (bands at 13 k-points) and 2.7 min (bands at 18 k-points) on 16 vCPUs.", "BoltzTraP2, band interpolation and Boltzmann transport (8 atoms, 12 bands, 286 irreducible k-points): 25 s on 4 vCPUs (AMD EPYC).", "BoltzTraP2, band interpolation and search for valleys (8 atoms, 12 bands, 286 irreducible k-points): 20 s on 4 vCPUs (AMD EPYC).", "Together these used 2.6 vCPU-hours."]}}